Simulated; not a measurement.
{"formula": "V3O6(AsO4)", "space_group": "P-4m2", "property": "phonon spectrum", "method": {"name": "harmonic phonons by finite displacements in r²SCAN+rVV10", "program": "Our DFT code for the forces and phonopy 4.13 for the interpolation, with our own scripts for the force constants and sums", "known_error": "In our tests of r²SCAN, 11 of 136 crystals with a measured structure had an imaginary mode, and in 7 crystals whose lowest mode was at 20i to 73i cm⁻¹, VASP's lay within 9 cm⁻¹ of it."}, "notes": ["The force constants are from frozen waves at 6 distinct wavevectors, on a superlattice that is at least 8 Å across.", "The LO–TO splitting is from Born charges and ε∞ found by perturbation theory in our DFT code with r²SCAN.", "The optical frequencies at Γ are without the shift of the longitudinal modes.", "The zone's boundary is listed only where a wave doubles the cell.", "The dispersion's lines are in the reciprocal axes of the conventional cell, and run from Γ up to the wave that doubles the primitive cell. A point with * is interpolated, which is least sure for the lowest branches, and can make a real mode imaginary. At ζ = 0 the longitudinal modes have their shift for that direction. On a superlattice under 10 Å across, a low mode with * can be off by half or more, as one was in our test of HfVGe.", "A negative frequency is an imaginary one.", "The remaining notes are on the crystal's structure and ground state.", "The gap in r²SCAN+rVV10 is typically 20 to 30% too narrow, by our tests."], "caution": "Some of these results are doubtful; see the notes after them.", "structure": {"cell": {"a": 6.43, "c": 4.169}, "sites": [["V", "1a", 0, 0, 0], ["V", "2g", 0, 0.5, 0.1358], ["As", "1b", 0.5, 0.5, 0], ["O", "2g", 0, 0.5, 0.7573], ["O", "4j", 0.2169, 0, 0.7646], ["O", "4k", 0.2869, 0.5, 0.2358]], "relaxed_in": "r²SCAN+rVV10", "starting_structure": "a calculated one, made by putting other elements into a structure from the Materials Project or the Crystallography Open Database and relaxing it with the learned potential PET-OMat"}, "values": {"has_imaginary_modes": true, "most_imaginary_frequency_cm-1": -66, "most_imaginary_at": "Γ", "highest_frequency_cm-1": 1084, "optical_frequencies_at_gamma_cm-1": [-66, 94, 94, 103, 161, 161, 176, 176, 185, 238, 251, 251, 266, 285, 285, 322, 345, 345, 393, 393, 413, 422, 422, 460, 460, 466, 466, 517, 538, 695, 746, 746, 768, 768, 882, 932, 938, 1011, 1014], "highest_longitudinal_frequency_at_gamma_cm-1": 1062, "frequencies_at_zone_boundary_cm-1": {"A": [45, 45, 78, 79, 121, 121, 155, 158, 167, 170, 176, 220, 234, 234, 288, 293, 293, 302, 346, 354, 379, 379, 388, 388, 395, 396, 454, 468, 494, 505, 505, 581, 714, 714, 761, 765, 889, 910, 912, 912, 1076, 1076], "R": [61, 80, 85, 93, 106, 113, 118, 123, 172, 179, 180, 192, 194, 221, 267, 282, 312, 314, 347, 353, 370, 370, 387, 412, 414, 417, 430, 449, 463, 486, 545, 574, 721, 735, 735, 767, 860, 868, 912, 920, 1076, 1077], "Z": [62, 62, 79, 79, 79, 97, 118, 118, 126, 149, 149, 160, 205, 248, 255, 255, 291, 291, 337, 366, 366, 394, 394, 402, 409, 430, 430, 449, 449, 505, 507, 573, 701, 735, 735, 767, 767, 869, 905, 924, 1071, 1084], "X": [72, 76, 79, 80, 95, 123, 144, 144, 175, 183, 189, 212, 214, 216, 255, 286, 308, 318, 338, 357, 383, 385, 388, 405, 407, 426, 445, 468, 503, 520, 528, 532, 724, 733, 746, 768, 908, 923, 952, 971, 1012, 1012], "M": [88, 88, 89, 92, 116, 138, 138, 142, 155, 177, 177, 191, 251, 251, 293, 293, 302, 313, 334, 348, 372, 372, 399, 399, 409, 416, 442, 501, 501, 515, 521, 553, 723, 723, 745, 763, 919, 933, 976, 976, 1012, 1012]}, "dispersion_cm-1": {"(ζ, 0, 0)": {"ζ = 0": [-66, 0, 0, 0, 94, 94, 103, 161, 172, 176, 180, 185, 238, 251, 266, 269, 285, 322, 323, 345, 371, 393, 402, 413, 422, 452, 460, 460, 466, 517, 538, 562, 695, 746, 759, 768, 882, 932, 938, 972, 1011, 1014], "ζ = 1/4*": [-13, 35, 49, 91, 94, 101, 137, 157, 164, 174, 178, 200, 231, 233, 267, 281, 282, 322, 332, 350, 375, 390, 401, 408, 419, 425, 455, 467, 488, 515, 533, 549, 705, 746, 752, 768, 893, 930, 944, 972, 1011, 1013], "ζ = 1/2": [72, 76, 79, 80, 95, 123, 144, 144, 175, 183, 189, 212, 214, 216, 255, 286, 308, 318, 338, 357, 383, 385, 388, 405, 407, 426, 445, 468, 503, 520, 528, 532, 724, 733, 746, 768, 908, 923, 952, 971, 1012, 1012]}, "(ζ, ζ, 0)": {"ζ = 0": [-66, 0, 0, 0, 94, 94, 103, 161, 172, 176, 180, 185, 238, 251, 266, 269, 285, 322, 323, 345, 371, 393, 402, 413, 422, 452, 460, 460, 466, 517, 538, 562, 695, 746, 759, 768, 882, 932, 938, 972, 1011, 1014], "ζ = 1/4*": [41, 50, 82, 96, 123, 127, 146, 148, 153, 163, 170, 212, 216, 247, 271, 277, 292, 323, 331, 352, 381, 382, 396, 399, 420, 428, 428, 491, 499, 511, 528, 552, 700, 743, 754, 768, 902, 930, 953, 973, 1011, 1013], "ζ = 1/2": [88, 88, 89, 92, 116, 138, 138, 142, 155, 177, 177, 191, 251, 251, 293, 293, 302, 313, 334, 348, 372, 372, 399, 399, 409, 416, 442, 501, 501, 515, 521, 553, 723, 723, 745, 763, 919, 933, 976, 976, 1012, 1012]}, "(0, 0, ζ)": {"ζ = 0": [-66, 0, 0, 0, 94, 94, 103, 161, 161, 176, 176, 185, 238, 251, 251, 266, 285, 285, 322, 345, 345, 393, 393, 413, 422, 422, 460, 461, 466, 466, 517, 559, 699, 746, 746, 768, 768, 882, 932, 940, 1011, 1062], "ζ = 1/4*": [24, 48, 48, 48, 92, 92, 113, 135, 135, 162, 162, 175, 224, 254, 254, 258, 288, 288, 329, 357, 357, 393, 393, 408, 423, 425, 425, 459, 459, 495, 512, 567, 700, 741, 741, 767, 767, 875, 916, 931, 1043, 1074], "ζ = 1/2": [62, 62, 79, 79, 79, 97, 118, 118, 126, 149, 149, 160, 205, 248, 255, 255, 291, 291, 337, 366, 366, 394, 394, 402, 409, 430, 430, 449, 449, 505, 507, 573, 701, 735, 735, 767, 767, 869, 905, 924, 1071, 1084]}}, "density_of_states": {"bin_width_cm-1": 100, "percent_of_modes": [10, 18, 12, 16, 14, 7, 1, 9, 3, 6, 5], "percent_imaginary": 0.2}, "mean_frequency_cm-1": null, "zero_point_energy_meV_per_atom": null, "vibrational_entropy_J_per_K_mol_atoms": null, "isochoric_heat_capacity_J_per_K_mol_atoms": null}, "ground_state": {"method": "r²SCAN+rVV10", "program": "our DFT code", "energy_above_hull_meV_per_atom": 22, "magnetic_order": "none"}, "notes_on_the_results": {"notes": ["There are imaginary modes at 1 of the 6 wavevectors that were calculated. The lowest calculated mode is 66i cm⁻¹ at Γ. It has 100% of its kinetic energy on O, and moves the atoms mostly perpendicular to c. O moves furthest. So the crystal would distort at 0 K, unless zero-point motion prevents it. Heat can make such a structure stable, which harmonic phonons can't show.", "The sums over the modes don't count as values, since they need every mode to be real. With every imaginary mode, which is 0.2% of all, taken as a real one of the same size, the sums over the zone give a mean frequency of 425 cm⁻¹, a zero-point energy of 79.0 meV per atom, and at 298 K an entropy of 18.7 and a heat capacity of 17.5 J/(K·mol of atoms). The lowest gap in the spectrum runs from 581 to 695 cm⁻¹."]}, "run_times": {"this_property": ["Our DFT code, r²SCAN+rVV10 single point (14 atoms, 128 k-points): 15 s on 4 vCPUs (AMD EPYC).", "Our DFT code, r²SCAN+rVV10 single point, 62 runs: from 7 s (14 atoms, 128 k-points) to 21 s (28 atoms, 64 k-points) on 16 vCPUs (AMD EPYC), summing to 15 min.", "Our DFT code, r²SCAN DFPT permittivity and Born charges with their ground state (14 atoms, 90 k-points, further k-points of its own for the field's response): 14 s on 16 vCPUs (AMD EPYC).", "phonopy, phonon spectrum and thermal properties from given force constants (14 atoms): 2 s on 4 vCPUs (AMD EPYC).", "phonopy, phonon density of states from given force constants (14 atoms): 2 s on 4 vCPUs (AMD EPYC).", "phonopy, phonon dispersion from given force constants (14 atoms): 2 s on 4 vCPUs (AMD EPYC).", "Together these used 4.2 vCPU-hours."]}}